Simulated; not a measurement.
{"formula": "ScGaO3", "space_group": "C2/c", "property": "electric field gradients and quadrupole couplings", "method": {"name": "r²SCAN", "program": "dft", "known_error": "In our tests on 74 crystals, 83 quadrupole couplings of various elements lay typically 10% from the measured ones, and within 25% four times in five, though small ones can be far off."}, "notes": ["The gradients are for atoms at rest. Vzz is the tensor's principal value of largest size. A coupling is the size of eQVzz/h, for the isotope's tabulated quadrupole moment Q (Stone, IAEA, INDC(NDS)-0833, 2021). A site's number counts its element's sites in the structure's order.", "The remaining notes are on the crystal's structure and ground state.", "The gap in r²SCAN is typically 20 to 30% too narrow, by our tests."], "caution": "Some of these results are doubtful; see the notes after them.", "values": {"sites": {"Sc1": {"Vzz_1e21_V_per_m2": 2.44, "asymmetry": 0.51, "isotope": "45Sc", "quadrupole_coupling_size_MHz": 13.0, "highest_NQR_line_MHz": 2.7}, "Sc2": {"Vzz_1e21_V_per_m2": -3.22, "asymmetry": 0.61, "isotope": "45Sc", "quadrupole_coupling_size_MHz": 17.1, "highest_NQR_line_MHz": 3.53}, "Ga": {"Vzz_1e21_V_per_m2": -4.14, "asymmetry": 0.19, "Vzz_axis": "at 19° to its shortest bond (to O)", "isotope": "69Ga", "quadrupole_coupling_size_MHz": 17.1, "highest_NQR_line_MHz": 8.6}, "O1": {"Vzz_1e21_V_per_m2": 5.42, "asymmetry": 0.17, "isotope": "17O", "quadrupole_coupling_size_MHz": 3.36, "highest_NQR_line_MHz": 1.0}, "O2": {"Vzz_1e21_V_per_m2": 6.91, "asymmetry": 0.28, "isotope": "17O", "quadrupole_coupling_size_MHz": 4.28, "highest_NQR_line_MHz": 1.26}, "O3": {"Vzz_1e21_V_per_m2": -7.62, "asymmetry": 0.83, "isotope": "17O", "quadrupole_coupling_size_MHz": 4.72, "highest_NQR_line_MHz": 1.28}}}, "structure": {"cell": {"a": 9.753, "b": 9.09, "c": 5.386, "beta": 100.11}, "sites": [["Sc", "4e", 0, 0.0962, 0.25], ["Sc", "4e", 0, 0.7189, 0.25], ["Ga", "8f", 0.1952, 0.4077, 0.3], ["O", "8f", 0.1113, 0.0919, 0.6246], ["O", "8f", 0.1132, 0.2548, 0.1121], ["O", "8f", 0.1381, 0.4243, 0.6118]], "relaxed_in": "r²SCAN", "starting_structure": "a calculated one from the Alexandria database"}, "ground_state": {"method": "r²SCAN", "program": "dft", "energy_above_hull_meV_per_atom": 7, "magnetic_order": "none"}, "notes_on_the_results": {"notes": ["By Löwdin's projections, Ga's p orbital along the axis of Vzz holds 0.44 electrons, and the two across it 0.42 each on average. These counts move charge from anions to cations, so they compare only between sites with like neighbours, and to about 0.03 electron. So small an imbalance says little about the gradient.", "Where the asymmetry is near 1, Vzz's sign and axis say little.", "The remaining notes are on the crystal's structure and ground state.", "The crystal lies 7 meV per atom above another structure of this formula, one from the Materials Project in space group P6_3cm."]}, "run_times": {"this_property": ["r²SCAN single point with electric field gradients (20 atoms, 180 k-points): 6 s on 16 vCPUs (AMD EPYC).", "r²SCAN single point (20 atoms, 180 k-points): 13 s on 16 vCPUs (AMD EPYC).", "Together these used 5.1 vCPU-minutes."]}}